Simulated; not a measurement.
{"formula": "EuRh2As2", "space_group": "I4/mmm", "property": "magnetic ordering temperature, exchange couplings and magnons", "method": {"name": "r²SCAN+U (U = 5.4 eV on Eu) linear response, with a classical Monte Carlo", "program": "The DFT code and UppASD 6.0.2"}, "notes": ["The spins are turned slightly, with all the electrons free to relax, and the energy is mapped on E = −Σ J e·e over pairs of unit vectors, so a positive J favours parallel spins.", "The Curie–Weiss temperature is much rougher than an ordering temperature, and can have the wrong sign where couplings compete.", "A coupling's neighbours are the number of such pairs that an atom of its first site has, on average.", "The remaining notes are on the crystal's structure and ground state.", "r²SCAN puts Eu's filled 4f levels too high, which narrows the gap of a compound of divalent Eu or closes it, and its volume can be 5% too small.", "r²SCAN can choose the wrong magnetic order in a metal."], "caution": "Some of these results are doubtful; see the notes after them.", "values": {"neel_temperature_K": 104, "mean_field_temperature_K": 120, "curie_weiss_temperature_K": 27, "model_keeps_the_order": true, "magnon_bandwidth_meV": 10, "fastest_magnon_speed_km_per_s": 3.3, "mean_spins_with_what_they_induce_μB": {"Eu": 7.2}, "chief_couplings": [{"pair": "Eu–Eu", "distance_Å": 4.01, "neighbours": 4, "spins": "parallel", "J_meV": 2.74}, {"pair": "Eu–Eu", "distance_Å": 5.67, "neighbours": 4, "spins": "parallel", "J_meV": 1.61}, {"pair": "Eu–Eu", "distance_Å": 6.6, "neighbours": 8, "spins": "opposed", "J_meV": -0.63}, {"pair": "Eu–Eu", "distance_Å": 8.01, "neighbours": 4, "spins": "parallel", "J_meV": 0.48}, {"pair": "Eu–Eu", "distance_Å": 8.7, "neighbours": 16, "spins": "opposed", "J_meV": -0.29}, {"pair": "Eu–Eu", "distance_Å": 10.38, "neighbours": 8, "spins": "opposed", "J_meV": -0.18}]}, "structure": {"cell": {"a": 4.006, "c": 11.918}, "sites": [["Eu", "2a", 0, 0, 0], ["Rh", "4d", 0, 0.5, 0.25], ["As", "4e", 0, 0, 0.3678]], "relaxed_in": "r²SCAN", "starting_structure": "a calculated one from the Materials Project"}, "measured": ["The measured magnetic order of its Eu atoms is antiferromagnetic, with ferromagnetic planes stacked antiparallel or nearly so, by magnetic susceptibility, on a single crystal, at low temperature (Singh et al., arXiv:0902.0352, 2009).", "The measured Néel temperature of its Eu atoms is 47 K, by magnetic susceptibility, on a single crystal (Singh et al., arXiv:0902.0352, 2009).", "A real order can be non-collinear, or repeat over a longer distance than any of the few arrangements that are calculated."], "ground_state": {"method": "r²SCAN", "program": "dft", "energy_above_hull_meV_per_atom": 0, "magnetic_order": "antiferromagnetic"}, "notes_on_the_results": {"notes": ["Europium's couplings are weak, so they can be sensitive to the PAW data, to the U, and to the orbitals on which that acts, which here are orthogonalised pseudo-atomic ones.", "In this calculation it is a metal.", "All of one atom's couplings add up to: Eu +31.0 meV. In such a sum each counts as positive where it favours this order. The model fades them out between 12 and 24 Å, and each sum is of the faded ones, though the chief couplings are given whole. In the model, parallel spins lie 12 meV per spin above this order, with the structure held.", "In the model this order is stable against every small turn, so no spiral, canting or other order lies lower.", "The magnons are from linear spin-wave theory without anisotropy. The higher magnons would be broadened by the electrons' spin flips.", "The response is on a k-mesh of 432 points, with a smearing of 0.1 eV.", "A metal's distant couplings converge slowly. In our test on 142 metals of up to 16 atoms, by the force theorem, a k-mesh 1.5 times as fine, with the couplings faded out by 36 Å, changed the mean-field temperature by a median 1%. It changed those stiffnesses and magnon speeds that we would give as values by a median 3%, and one in ten by over 14%, and it reversed the order's stability against small turns in 9 of the metals."]}, "run_times": {"this_property": ["r²SCAN+U single point (10 atoms, 100 k-points, spin-polarised, light settings): 17 s on 4 vCPUs (AMD EPYC).", "r²SCAN+U single point with exchange couplings (10 atoms, 432 k-points, spin-polarised): 17 min on 8 vCPUs (Intel Xeon).", "UppASD, classical Heisenberg Monte Carlo temperature scan with the model's ground state and spin waves (2 spins and 616 couplings per cell, supercells of some thousands of spins): 5.0 min on 2 vCPUs (AMD EPYC).", "Together these used 2.4 vCPU-hours."]}}